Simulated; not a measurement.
{"formula": "Na3U2HfN6", "space_group": "C2/m", "property": "relaxed structure and formation energy", "method": {"name": "r²SCAN", "program": "dft", "known_error": "On compounds of Pa to Cm in our tests, with or without rVV10, it missed over 50 measured formation enthalpies by 0.07 to 0.08 eV per atom and 147 volumes by 2.2% on average. Its competing phases and elements may have used any of our builds. Put on one zero, their energies agreed within 0.13 meV per atom in nine of ten, but about one magnetic run in fifty ended in another state."}, "notes": ["A learned potential took the relaxation's first steps, and DFT finished it. No distortion of lower symmetry was looked for, except any that an order of spins or orbitals brings, so the crystal may be unstable against one.", "The values with spin–orbit coupling rest on a further run, with no atom moved and the spins started along c. All the others leave it out. With Pa to Cm we haven't tested the coupling's effect on the formation energy against measurement, and it can differ much between functionals and between programs.", "The hull is built from a list of measured and predicted phases of these elements, in the same method. Most of those were relaxed by a learned potential and then loosely by DFT, which in a few left the potential's cell as it was.", "In our tests the cohesive energies of 22 transition metals missed by 0.4 eV per atom on average, and a compound carries its elements' errors in proportion.", "In our tests the cohesive energies of Th to Cm missed by up to 1 eV per atom.", "The states at the Fermi level are averaged over about 0.1 eV.", "A label such as Na1 counts that element's sites, in the structure's order.", "The formation energy is relative to bcc Na, α-U, hcp Hf and N₂ molecules.", "Our list of phases has no other structure of this formula, so none was compared.", "A partly filled 5f shell has several states in r²SCAN, and a calculation can end in one that is up to 0.1 eV per atom above the lowest, with another gap and another ranking of the magnetic orders. In our tests, r²SCAN's volumes for metals with moments on uranium ran from 4% too small to 7% too large. In our tests against measurement, r²SCAN bound U₂N₃ too strongly, by 0.12 to 0.15 eV per atom, though it had UN's formation energy right.", "The moments on uranium are the spins alone, without the orbital moment, which opposes the spin and is usually as large or larger. The real moments on uranium, and their order, may be quite different, and in many such metals they vanish.", "Uranium has no stable isotope, so this crystal is radioactive.", "Its two gaps alone don't show whether spin–orbit coupling has inverted the bands.", "r²SCAN can give a metal moments that are too large, or that the real one lacks, and can choose the wrong order."], "caution": "Some of these results are doubtful; see the notes after them.", "values": {"formation_energy_eV_per_atom": -1.301, "energy_above_hull_meV_per_atom": 0, "cohesive_energy_eV_per_atom": 5.4, "band_gap_eV": 0.0, "states_at_fermi_level_per_eV_per_atom": 0.12, "unenhanced_sommerfeld_coefficient_mJ_per_K2_per_mol_of_atoms": 0.29, "density_g_per_cm3": 7.92, "volume_Å3_per_atom": 14.11, "magnetic_order": "antiferromagnetic", "kind_of_order_is_decided_in_this_method": false, "net_moment_μB_per_formula_unit": 0.0, "formation_energy_with_spin_orbit_eV_per_atom": -1.336, "band_gap_with_spin_orbit_eV": 0.06, "dimensions_of_bonding": 3, "is_polar": false, "nearest_neighbours_Å": {"U–N": 2.22, "Hf–N": 2.23, "Na–N": 2.62}, "neighbours": {"Na1": "6 N (2 at 2.63 and 4 at 2.64 Å) [NaN₆ octahedron, angles 80 to 100°]", "Na2": "6 N (2 at 2.62, 2 at 2.64 and 2 at 2.66 Å) [NaN₆ octahedron, angles 80 to 101°]", "U": "6 N (4 at 2.22 and 2 at 2.23 Å), 3 U at 3.40 Å and 3 Hf at 3.40 Å [UN₆ octahedron, angles 80 to 99°]", "Hf": "6 N at 2.23 Å and 6 U at 3.40 Å [HfN₆ octahedron, angles 80 to 100°]", "N1": "2 U at 2.23 Å, 1 Hf at 2.23 Å and 3 Na (2 at 2.62 and 1 at 2.63 Å)", "N2": "2 U at 2.22 Å, 1 Hf at 2.23 Å and 3 Na (2 at 2.64 and 1 at 2.66 Å)"}, "shortest_distances_of_other_pairs_Å": {"Na–Na": 3.33, "Na–Hf": 3.42, "Na–U": 3.44}, "lowest_mixture_of_other_formulas": [{"formula": "Na2UHfN4", "space_group": "P2/m", "share_of_atoms": 0.667, "formation_energy_eV_per_atom": -1.312, "structure_is_from": "Alexandria"}, {"formula": "NaUN2", "space_group": "R-3m", "share_of_atoms": 0.333, "formation_energy_eV_per_atom": -1.274, "structure_is_from": "Alexandria"}], "energy_above_that_mixture_meV_per_atom": -1}, "structure": {"cell": {"a": 5.885, "b": 10.196, "c": 5.972, "beta": 109.14}, "sites": [["Na", "2a", 0, 0, 0], ["Na", "4g", 0, 0.3366, 0], ["U", "4h", 0, 0.1667, 0.5], ["Hf", "2d", 0, 0.5, 0.5], ["N", "4i", 0.2281, 0, 0.6874], ["N", "8j", 0.2295, 0.3328, 0.6868]], "relaxed_in": "r²SCAN", "before_relaxation": {"source": "a calculated one from the Alexandria database", "space_group": "C2/m", "cell": {"a": 5.907, "b": 10.235, "c": 6.027, "beta": 109.02}, "sites": [["Na", "2a", 0, 0, 0], ["Na", "4g", 0, 0.3361, 0], ["U", "4h", 0, 0.1667, 0.5], ["Hf", "2d", 0, 0.5, 0.5], ["N", "4i", 0.227, 0, 0.6857], ["N", "8j", 0.2292, 0.3326, 0.6849]]}}, "notes_on_the_results": {"notes": ["Through its 6 N, each Na shares edges with 6 Na, 4 U and 2 Hf, and corners with 4 U and 2 Hf. Through its 6 N, U shares edges with 6 Na, 3 U and 3 Hf, and corners with 6 Na. Through its 6 N, Hf shares edges with 6 Na and 6 U, and corners with 6 Na.", "The relaxed crystal is itself among the listed phases, one from Alexandria.", "The magnetic order is undecided, since the lowest states are too close to rank with confidence.", "Any gap is under 0.05 eV. Its Fermi level lies about 0.3 eV above a gap of about 1.0 eV, with 2 electrons between them for every 24 atoms. DFT can miss strong correlation in the 5f bands of uranium, so the real states at the Fermi level may be quite different."]}, "run_times": {"relaxation_and_ground_state": ["The learned potential PET-OMat, first guess at the structure, which DFT may not use (12 atoms): 6 s on 4 vCPUs (AMD EPYC).", "r²SCAN single point, 2 runs (12 atoms): 18 s (63 k-points, spin-polarised) and 24 s (192 k-points, light settings) on 4 vCPUs (Intel Xeon).", "r²SCAN single point, 17 runs (spin-polarised): from 7 s (12 atoms, 200 k-points, light settings) to 61 s (24 atoms, 324 k-points) on 16 vCPUs, summing to 8.2 min.", "r²SCAN relaxation (12 atoms, 240 k-points, spin-polarised, 5 steps): 4.1 min on 16 vCPUs (Intel Xeon).", "r²SCAN single point with band energies (24 atoms, 324 k-points, bands at 220 k-points, spin-polarised): 2.6 min on 16 vCPUs (Intel Xeon).", "r²SCAN single point with density of states (24 atoms, 75 k-points, 600-point k-mesh for the density of states, spin-polarised): 1.7 min on 16 vCPUs (Intel Xeon).", "r²SCAN+SOC single point with density of states (24 atoms, 75 k-points, 600-point k-mesh for the density of states): 18 min on 16 vCPUs (Intel Xeon).", "r²SCAN+SOC single point with band energies, 2 runs (24 atoms, 75 k-points): 66 s (bands at 13 k-points) and 80 s (with a search for the band edges over many further k-points) on 16 vCPUs (Intel Xeon).", "Together these used 9.8 vCPU-hours."]}}